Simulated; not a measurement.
{"formula": "Ag2Bi2NpS6", "space_group": "C2/m", "property": "altermagnetism and spin splitting", "method": {"name": "r²SCAN+rVV10", "program": "dft", "known_error": "Its classing of a given order agreed with a second analysis for all 137 antiferromagnets in our tests, so it is as sure as the calculated order and structure."}, "notes": ["These values belong to the calculated collinear order, which may well not be the real one, and another order would have others.", "The values leave out spin–orbit coupling.", "The remaining notes are on the crystal's structure and ground state.", "A partly filled 5f shell has several states in r²SCAN, and a calculation can end in one that is up to 0.1 eV per atom above the lowest, with another gap and another ranking of the magnetic orders.", "The moments on neptunium are the spins alone, without the orbital moment, which opposes the spin and is usually as large or larger. The real moments on neptunium, and their order, may be quite different, or they may vanish.", "r²SCAN puts the filled 5f levels of neptunium too high and the empty ones too low, so the real gap may be much wider than r²SCAN's.", "r²SCAN+rVV10 can choose the wrong magnetic order, or give one to a crystal that really has none."], "caution": "The crystal's structure or ground state is in some doubt; see the notes after the results.", "values": {"is_altermagnet": false, "largest_spin_moment_within_a_sphere_μB": 2.97}, "structure": {"cell": {"a": 7.032, "b": 12.064, "c": 6.475, "beta": 109.94}, "sites": [["Ag", "4g", 0, 0.1595, 0], ["Bi", "4h", 0, 0.3319, 0.5], ["Np", "2c", 0, 0, 0.5], ["S", "4i", 0.2387, 0, 0.252], ["S", "8j", 0.2389, 0.1644, 0.7494]], "relaxed_in": "r²SCAN+rVV10", "starting_structure": "a calculated one from the Alexandria database"}, "ground_state": {"method": "r²SCAN+rVV10", "program": "dft", "energy_above_hull_meV_per_atom": 22, "magnetic_order": "antiferromagnetic", "kind_of_order_is_decided_in_this_method": false}, "notes_on_the_results": {"notes": ["In the calculated order, spins are parallel out to 6.48 Å, and opposed in half of the Np–Np pairs at 6.98 Å and in all at 7.03 Å. The real crystal's pattern can be another.", "It isn't an altermagnet, since a translation takes one spin's atoms to the other's, which makes the two spins' bands the same at every k-point. None of the orders that were searched is one.", "The remaining notes are on the crystal's structure and ground state.", "The crystal's relaxation moved far from the starting structure.", "The magnetic order is undecided, since the states that were compared may fill their orbitals differently.", "An earlier run with moments ended about 53 meV per atom below the ground state that is given, in a state of the electrons that the final runs didn't find again. So the crystal's energy is probably too high by about that, and the differences between its magnetic orders are in doubt."]}}